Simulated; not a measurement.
{"step": "CHCHN* → C2H2* + N*", "face": "Ni₂Al₃(10-11)", "about": "Part of a network of reactions for the thermal atomic layer deposition of Ni2Al3 on itself. The slab was cut from the crystal at rev-vdW-DF2's lattice (a = 4.023, c = 4.895 Å), and is 8.5 Å thick, with its lowest 56% of atoms held and Al outermost. In rev-vdW-DF2 it had the lowest surface energy of 27 endings of 9 low-index faces that aren't polar, each in its smallest cell, at chemical potentials midway between those of the film's equilibria with its two neighbouring solids. In rev-vdW-DF2's tests of this slab with Cl, CO and an adatom, a finer k-mesh than the energies' moved an energy of adsorption by up to 0.01 eV (0.9%), a wider cell (where the site was the same) by 0.01 eV (0.9%), and more held layers by 0.04 eV (2.9%), where the percentages are of those energies' mean size.", "method": "Plane-wave PAW DFT in our DFT code. rev-vdW-DF2 made the structures and vibrations, from starts that learned potentials proposed, and r²SCAN+rVV10, optB88-vdW and RPBE are single points on those structures. optB88-vdW is close kin to rev-vdW-DF2, so their agreement shows little, and RPBE has no dispersion, so it binds large fragments too weakly. A star marks what is adsorbed. Each fragment is alone in its cell on a clean face, where a film that grows is crowded and rough. Energies are electronic, with no zero-point energy unless they say so. The slab is Al60Ni30, with its lowest 50 atoms held, in a cell of 1.21 nm² by 25 Å, with a dipole correction. Its k-mesh is 2×2 shifted for structures and 3×3 for energies, which are extrapolated from a Gaussian smearing of 0.2 eV. Each energy had a search for lower electronic states. rev-vdW-DF2's also tested for a magnet, and the other methods have spin only where it found one. Wavenumbers are with the slab held still, so by the reduced mass the stretch of a bond to one of its atoms is too low, by up to about half where that atom is much the lighter. Reactants and products are each at their lowest found, and apart, from runs that aren't among those timed here. Atoms count as bonded within 1.22 times the sum of their covalent radii plus 0.1 Å, and hollows of different stacking aren't told apart.", "search": "The learned potential PET-MAD began 18 scans and 40 guesses with the bonds half made, and refined the lowest, which it also tried at 24 other places. Another learned potential climbed from 32 copies of the lowest tops. DFT tried 3 of the lowest paths, and a lower one may exist. Moves between sites and conformers are taken to be faster than the step. One calculator jumped between all these structures, which is the likely cause of any warning on its trajectory's energy.", "known_errors": ["Against 15 barriers of small molecules on Ru, Rh, Ir and NiAl, derived from measurements (three are those of functionals that match molecular beams, one of them RPBE), the mean absolute error was 0.41 eV (46% of the mean size) in rev-vdW-DF2, 0.50 (55%) in r²SCAN+rVV10, 0.35 (39%) in optB88-vdW and 0.16 (18%) in RPBE. On average rev-vdW-DF2 put the 7 from the gas 0.56 eV (77%) too low, the 5 splittings on the surface 0.29 eV (31%) too low and the 3 recombinations 0.28 eV (22%) too high. In rev-vdW-DF2, 29 differences between them of over 0.2 eV (0.87 on average) were 58% off, and 86% had the right sign. So rev-vdW-DF2 missed our pass mark (0.2 eV and 25%, with differences under 50% off and 85% right in sign). RPBE met it. Trends between faces are barely tested. No measured case had a halogen, a precursor or a large ligand, or was on Mo or a silicide.", "A random 162 steps were searched again on PET-MAD alone, about three times as hard and from another seed. In rev-vdW-DF2 its top was over 0.1 eV lower (about 14% of a typical barrier) in 24, and that much higher in 11. Only 10 of the lower ones were converged saddles that lead to the products, and those were at most 0.5 eV lower.", "As a test of the program alone, VASP made r²SCAN+rVV10 single points on the same structures for 1099 steps of smaller fragments without spin. Its barriers differed from our DFT code's by a mean 0.004 eV (0.6% of their mean size), and by at most 0.03."], "outcome": "The top is a saddle that was converged on DFT's forces, with a negative curvature along its mode. DFT relaxations from its two sides gave the structures before and after it. Those could stop at 0.05 eV/Å, so either may be a shelf and no true minimum.", "top_above_the_reactants_eV": {"rev-vdW-DF2": 1.22, "r²SCAN+rVV10": 1.31, "optB88-vdW": 1.2, "RPBE": 1.26, "range": "0.11 eV, 9% of their mean size (0.11 eV without RPBE)"}, "reaction_energy_eV": {"rev-vdW-DF2": -1.1, "r²SCAN+rVV10": -1.25, "optB88-vdW": -1.18, "RPBE": -0.97, "range": "0.28 eV, 25% of their mean size (0.15 eV without RPBE)", "signs": "agree"}, "rates": {"about": "By transition-state theory, at kT/h over the highest in free energy of the top and the two sides, with no tunnelling, diffusion or count of equivalent paths. Where two fragments meet, a constant is per site, and is to be multiplied by both coverages. The adsorbate's atoms vibrate harmonically on a rigid slab, with imaginary modes and those under 50 cm⁻¹ raised to that, which understates the entropy of what is loosely bound.", "°C": [200, 300, 400], "forward": {"rev-vdW-DF2_zero_point_change_to_the_top_eV": -0.1, "rev-vdW-DF2_prefactor_over_the_top_at_300_°C_per_s": "5.9e+12", "log10_rate_constant_per_s": {"rev-vdW-DF2": [0.8, 2.9, 4.5], "r²SCAN+rVV10": [-0.2, 2.1, 3.8], "optB88-vdW": [1.0, 3.1, 4.6], "RPBE": [0.3, 2.6, 4.1], "range": [1.2, 1.0, 0.8], "range_without_RPBE": [1.2, 1.0, 0.8]}}, "backward": {"rev-vdW-DF2_zero_point_change_to_the_top_eV": -0.01, "rev-vdW-DF2_prefactor_over_the_top_at_300_°C_per_s": "8.8e+12", "log10_rate_constant_per_s": {"rev-vdW-DF2": [-11.7, -7.4, -4.4], "r²SCAN+rVV10": [-14.2, -9.5, -6.1], "optB88-vdW": [-12.4, -7.9, -4.8], "RPBE": [-10.8, -6.6, -3.7], "range": [3.4, 2.9, 2.4], "range_without_RPBE": [2.5, 2.1, 1.7]}}}, "in_rev-vdW-DF2": {"apart": {"CHCHN*": "C to 2 Al; N to 2 Al", "C2H2*": "C to 2 Al (×2)", "N*": "N to 4 Al"}, "along_the_path": {"before": {"eV_against_the_top_on_the_structures_mesh": -0.04, "parting_C3–N5_Å": 1.58, "bonded": "C to 2 Al (×2); N to 4 Al"}, "top": {"eV_against_the_top_on_the_structures_mesh": 0.0, "parting_C3–N5_Å": 1.79, "bonded": "C to 2 Al (×2); N to 4 Al"}, "after": {"eV_against_the_top_on_the_structures_mesh": -1.49, "parting_C3–N5_Å": 3.27, "bonded": "C to 2 Al (×2); N to 4 Al"}}, "at_the_top": {"bonds_to_the_slab_Å": {"C1–Al(s)": [2.02, 2.08], "C3–Al(s)": [2.02, 2.38], "N5–Al(s)": [1.91, 1.99, 2.02, 2.21]}, "own_bonds_Å": {"C1–H2": 1.1, "C1–C3": 1.49, "C3–H4": 1.1, "C3–N5": 1.79}, "bader_charge_e": -3.63, "bader_charges_e": {"C1": -1.18, "H2": 0.0, "C3": -0.45, "H4": 0.03, "N5": -2.04}, "work_function_eV": {"clean": 3.87, "with_it": 3.96}, "largest_move_of_a_slab_atom_Å": 0.79, "wavenumbers_cm-1": "254i 284 303 332 391 454 539 587 699 890 955 1059 1164 2950 3013", "structure_Å": "C1 0.00 0.00 1.71; H2 -0.19 0.60 2.61; C3 -0.57 -1.37 1.73; H4 -0.92 -1.76 2.70; N5 -2.03 -1.43 0.71; Al(s) -1.05 0.18 0.00; Al(s) 1.51 0.66 0.45; Al(s) -0.18 -2.47 0.09; Al(s) -3.63 -0.45 0.04; Al(s) -2.83 -2.99 -0.07"}}, "notes_on_the_results": {"doubts": ["The top moves an atom of the slab by 0.79 Å, so it doesn't simply lie on the face as that was cut."]}, "run_times": ["a search for a fragment's poses with the learned potential PET-MAD (95 atoms): 551 s on 16 vCPUs (AMD EPYC).", "a search for a step's saddles with the learned potential PET-MAD (95 atoms): 1,478 s on 16 vCPUs (AMD EPYC).", "rev-vdW-DF2 search for a saddle and its ends in our DFT code, with the learned potential PET-MAD choosing the steps, 2 runs (95 atoms): 387 to 642 s each on 16 vCPUs (AMD EPYC).", "rev-vdW-DF2 relaxation of a slab in our DFT code (90 atoms): 31 s on 16 vCPUs (AMD EPYC).", "rev-vdW-DF2 single point on a slab in our DFT code, with a search for lower electronic states, 3 runs (90 to 95 atoms): 43 to 650 s each on 16 vCPUs (AMD EPYC, Intel Xeon).", "r²SCAN+rVV10 single point on a slab in our DFT code, with a search for lower electronic states, 2 runs (90 to 95 atoms): 109 to 135 s each on 16 vCPUs (AMD EPYC).", "optB88-vdW single point on a slab in our DFT code, with a search for lower electronic states, 2 runs (90 to 95 atoms): 32 to 110 s each on 16 vCPUs (AMD EPYC, Intel Xeon).", "RPBE single point on a slab in our DFT code, with a search for lower electronic states, 2 runs (90 to 95 atoms): 42 to 65 s each on 16 vCPUs (AMD EPYC, Intel Xeon).", "searches for saddles and their ends with a learned potential, and not DFT (95 atoms): 23 s on one shared H100.", "rev-vdW-DF2 force constants of an adsorbate by finite differences in our DFT code (95 atoms): 565 s on 16 vCPUs (AMD EPYC)."]}